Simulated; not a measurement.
{"reaction": "ZnH(OH) → Zn(OH) + H", "what": "Loss of H from hydrido(hydroxo)zinc as a radical, in the gas", "ligands": {"OH": "hydroxo"}, "about": "Each species is calculated as one uncharged molecule in vacuum, in its lowest form found, whatever its form in a real solid, liquid or vapour. Molecules are chosen to fill series, and some have never been made.", "series": ["Loss of X from Zn(OH)X as a radical, in the gas", "Loss of H from ZnHZ as a radical, in the gas"], "method": {"program": "The DFT code, in Gaussian basis sets, with all electrons and scalar relativity (X2C).", "structures": "Shapes, conformers and spins were searched with the learned potential OrbMol-v2. The lowest few of each spin were then relaxed in PBE0-D3(BJ), which also gave the harmonic vibrations. That used x2c-TZVPPall on C and H, and the energies' basis on other atoms.", "energies": "Single points on those structures, each with a search for lower electronic states, in x2c-TZVPPall (quadruple zeta from K on) with added diffuse functions, and with no counterpoise correction. Open shells are unrestricted, and so is a singlet where that lowers it. Each species has the spin that is lowest in ωB97M-V, which is the main method. ωB97M(2) is a double hybrid.", "CCSD(T)": "On restricted Hartree–Fock orbitals, in x2c-TZVPPall, plus MP2's change on going to x2c-QZVPPall with added diffuse functions. Hf to Hg instead have cc-pwCVTZ-PP and cc-pwCVQZ-PP, with core potentials. The valence is correlated, with any shells just under it, and the rest is frozen. It isn't extrapolated to a complete basis.", "thermal_terms": "An ideal gas at 1 bar, of rigid rotors with PBE0-D3(BJ)'s unscaled harmonic vibrations. The entropy of modes under about 100 cm⁻¹ is damped by Grimme's formula. Only one conformer counts, so entropies and free energies of floppy molecules are rough. All the methods share these terms, and the spin–orbit shift.", "charges_and_bond_orders": "Intrinsic charges and spin populations come from the DFT code's own form of intrinsic atomic orbitals, and bond orders are Wiberg–Mayer indices in similar orbitals.", "spin_orbit_coupling": "Only degenerate radicals' first-order lowering is counted, from their PBE0 orbitals, or for a free atom from the DFT code's built-in PBE atom."}, "check_against_measurements": "On 36 measured main-group bond enthalpies (nearly all to H, halogens or alkyls, and none of them to Ga or In), ωB97M-V is off by a mean of 10 kJ/mol (3.1%), and passes the marks that were set beforehand. Its changes between like molecules are 18% off, and 40 of the 40 clear ones have the right sign. The other methods' mean errors are PBE0-D3(BJ) 4.7% on 39, r²SCAN-D4 5.4% on 39, ωB97M(2) 3.3%, CCSD(T) 3.3% on 38. Cases that the two ωB97M functionals were probably fitted to don't count for those.", "check_of_the_search": "Of 139 random reactions that were searched again, with 2.5 times the effort and other random starts, 0 of 263 species and 2 of 32 saddles came out over 4 kJ/mol lower. The largest fall in a barrier was 41 kJ/mol (13%). The reaction enthalpies moved by a mean of 0.1 kJ/mol (0.04%). That leaves out 1 whose repeat hadn't ended.", "products_less_reactants": {"enthalpy_at_298_K_kJ_per_mol": {"ωB97M-V": 344.1, "PBE0-D3(BJ)": 326.1, "r²SCAN-D4": 334.7, "ωB97M(2)": 341.7, "CCSD(T)": 348.6}, "agreement": "The 5 values agree on its sign. They span 23 kJ/mol, or 7% of ωB97M-V's.", "its_parts_kJ_per_mol": {"ωB97M-V electronic energy": 358.0, "spin–orbit shift": 0.0, "PBE0-D3(BJ) zero-point energy": -19.0, "heating to 298 K": 5.1}, "PBE0-D3(BJ)_entropy_at_298_K_J_per_mol_K": 115, "ωB97M-V_Gibbs_energy_at_1_bar_kJ_per_mol": {"298 K": 310, "500 K": 286, "700 K": 262}, "D3(BJ)_dispersion's_part_of_PBE0's_value_kJ_per_mol": 0.7}, "the_broken_bond_in_PBE0-D3(BJ)": {"ligand": "H", "distances_Å": {"Zn–H": 1.496}, "bond_order": 0.68, "relaxed_force_constant_N_per_m": 244, "ligand's_intrinsic_charge_e": -0.44, "ligand's_Bader_charge_e": -0.3, "electronic_energy_to_part_the_unrelaxed_fragments_kJ_per_mol": 342, "their_relaxation_afterwards_kJ_per_mol": {"the rest": -2, "the ligand": 0}}, "ceilings_on_the_rate": {"method": "A rough ceiling, as no path was searched: the equilibrium constant, times the rate at which the two products would rejoin if every collision of hard spheres 5 Å across did so, and at most kT/h. A barrier to rejoining, a change of spin or the need to line up makes the real rate lower, perhaps by powers of ten. It's the forward rate alone, in the high-pressure limit, so a small molecule at a reactor's pressure can be far slower, and a surface far faster. The rates aren't checked against measurements, and an error of 10 kJ/mol changes one 8-fold at 300 °C. The methods share their entropies, whose error can be tenfold too, and isn't in the spread.", "200 °C": {"log10_of_the_rate_per_s": {"ωB97M-V": -21.3, "PBE0-D3(BJ)": -19.3, "r²SCAN-D4": -20.3, "ωB97M(2)": -21.1, "CCSD(T)": -21.8}, "spread_across_methods_in_powers_of_ten": 2.5, "in_ωB97M-V": {"set_by": "the products' parting", "ΔH_kJ_per_mol": 346, "log10_of_the_prefactor_of_exp(−ΔH/RT)_per_s": 16.8}}, "300 °C": {"log10_of_the_rate_per_s": {"ωB97M-V": -14.7, "PBE0-D3(BJ)": -13.1, "r²SCAN-D4": -13.9, "ωB97M(2)": -14.5, "CCSD(T)": -15.1}, "spread_across_methods_in_powers_of_ten": 2.1, "in_ωB97M-V": {"set_by": "the products' parting", "ΔH_kJ_per_mol": 346, "log10_of_the_prefactor_of_exp(−ΔH/RT)_per_s": 16.8}}, "400 °C": {"log10_of_the_rate_per_s": {"ωB97M-V": -10.1, "PBE0-D3(BJ)": -8.7, "r²SCAN-D4": -9.3, "ωB97M(2)": -9.9, "CCSD(T)": -10.4}, "spread_across_methods_in_powers_of_ten": 1.7, "in_ωB97M-V": {"set_by": "the products' parting", "ΔH_kJ_per_mol": 347, "log10_of_the_prefactor_of_exp(−ΔH/RT)_per_s": 16.8}}}, "species": [{"species": "ZnH(OH)", "name": "hydrido(hydroxo)zinc", "formula": "H2OZn", "spin": "singlet", "starts_relaxed": {"by the learned potential": 24, "by DFT, until clearly higher": 3}, "in_PBE0-D3(BJ)": {"bonds_to_the_centre": [{"ligand": "H", "count": 1, "distances_Å": {"Zn–H": 1.496}, "bond_order": 0.68, "relaxed_force_constant_N_per_m": 244, "ligand's_intrinsic_charge_e": -0.44}, {"ligand": "OH", "count": 1, "distances_Å": {"Zn–O": 1.765}, "bond_order": 0.4, "relaxed_force_constant_N_per_m": 359, "ligand's_intrinsic_charge_e": -0.76}], "angles_degrees": {"H–Zn–O": [176]}, "centre's_charge_e": {"intrinsic": 1.2, "Bader": 0.94}, "dipole_moment_D": 1.47, "highest_filled_level_eV": -8.3, "orbital_gap_eV": 7.69, "zero_point_energy_kJ_per_mol": 50.2, "entropy_at_298_K_J_per_mol_K": 251, "strongest_harmonic_infrared_bands_[cm⁻¹,km/mol]": [[486, 65], [500, 57], [683, 96], [744, 53], [2044, 79]], "atoms_Å": "Zn 0.000 0.000 0.000; H -0.457 0.548 -1.314; O 0.541 -0.758 1.499; H 0.675 -0.186 2.254"}}, {"species": "Zn(OH)", "name": "hydroxozinc", "formula": "HOZn", "spin": "doublet", "⟨S²⟩_in_ωB97M-V": 0.754, "starts_relaxed": {"by the learned potential": 8, "by DFT, until clearly higher": 3}, "in_PBE0-D3(BJ)": {"bonds_to_the_centre": [{"ligand": "OH", "count": 1, "distances_Å": {"Zn–O": 1.813}, "bond_order": 0.51, "relaxed_force_constant_N_per_m": 268, "ligand's_intrinsic_charge_e": -0.77}], "centre's_charge_e": {"intrinsic": 0.77, "Bader": 0.61}, "centre's_intrinsic_spin_population": 0.77, "dipole_moment_D": 1.92, "highest_filled_level_eV": -6.28, "orbital_gap_eV": 3.16, "zero_point_energy_kJ_per_mol": 31.2, "entropy_at_298_K_J_per_mol_K": 252, "strongest_harmonic_infrared_bands_[cm⁻¹,km/mol]": [[592, 68], [734, 35], [3886, 44]], "atoms_Å": "Zn 0.000 0.000 0.000; O -0.788 1.020 -1.275; H -0.180 1.627 -1.703"}}, {"species": "H", "name": "hydrogen atom", "formula": "H", "smiles": "[H]", "spin": "doublet", "⟨S²⟩_in_ωB97M-V": 0.75}], "run_times": ["search over shapes, conformers and spins, with the learned potential OrbMol-v2, 2 runs (3 to 4 atoms): 17 to 22 s each on 4 vCPUs (AMD EPYC).", "PBE0-D3(BJ) relaxations and vibrations, in the DFT code, 3 runs (1 to 4 atoms): 4 to 68 s each on 4 vCPUs (AMD EPYC, Intel Xeon).", "single points in four functionals, with PBE0's charges and bond orders, in the DFT code, 3 runs (1 to 4 atoms): 7 to 28 s each on 4 vCPUs (AMD EPYC, Intel Xeon).", "CCSD(T) in a triple-zeta basis, and MP2 in a quadruple-zeta one, in the DFT code, 3 runs (1 to 4 atoms): 2 to 15 s each on 4 vCPUs (AMD EPYC).", "PBE0-D3(BJ) single points of the two unrelaxed fragments, in the DFT code (3 atoms): 4 s on 4 vCPUs (AMD EPYC)."]}